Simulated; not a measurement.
{"formula": "Co5IrPt6", "space_group": "Immm", "property": "relaxed structure and formation energy", "method": {"name": "r²SCAN", "program": "dft", "known_error": "On magnetic metals in our tests, it missed measured formation enthalpies by 0.08 eV per atom and volumes by 2% on average. Its competing phases and elements may have used any of our builds. Put on one zero, their energies agreed within 0.13 meV per atom in nine of ten, but about one magnetic run in fifty ended in another state."}, "notes": ["A learned potential took the relaxation's first steps, and DFT finished it. No distortion of lower symmetry was looked for, except any that an order of spins or orbitals brings, so the crystal may be unstable against one.", "The values with spin–orbit coupling rest on a further run, with no atom moved and the spins started along c. All the others leave it out.", "The hull is built from a list of measured and predicted phases of these elements, in the same method. Most of those were relaxed by a learned potential and then loosely by DFT, which in a few left the potential's cell as it was.", "In our tests the cohesive energies of 22 transition metals missed by 0.4 eV per atom on average, and a compound carries its elements' errors in proportion.", "The states at the Fermi level are averaged over about 0.1 eV.", "A label such as Co1 counts that element's sites, in the structure's order.", "The formation energy is relative to ferromagnetic fcc Co (lower in r²SCAN than its usual form), fcc Ir and fcc Pt.", "Our list of phases has no other structure of this formula, so none was compared.", "r²SCAN puts the magnetic metals Cr, Fe and Co too low in energy beside many of their compounds, so one that has been made can seem unstable, most of all where that element is among its competing phases. In our tests, the formation energies of CoSb, Co₂P, Zr₂Co, HfCo₂, FeGe, FeSi and Cr₃Si lay about 0.1 to 0.2 eV per atom above measured ones, but those of Pt's alloys with Cr or Fe (CrPt₃, FePt, FePt₃ and Fe₃Pt) lay about as far below.", "The magnetic orders were compared without spin–orbit coupling, which is strong on Ir, and can change which is lowest.", "r²SCAN can give a metal moments that are too large, or that the real one lacks, and can choose the wrong order."], "values": {"formation_energy_eV_per_atom": -0.1, "energy_above_hull_meV_per_atom": 30, "cohesive_energy_eV_per_atom": 5.5, "band_gap_eV": 0.0, "states_at_fermi_level_per_eV_per_atom": 0.57, "unenhanced_sommerfeld_coefficient_mJ_per_K2_per_mol_of_atoms": 1.34, "density_g_per_cm3": 16.75, "volume_Å3_per_atom": 13.69, "magnetic_order": "ferromagnetic", "kind_of_order_is_decided_in_this_method": true, "net_moment_μB_per_formula_unit": 13.4, "formation_energy_with_spin_orbit_eV_per_atom": -0.092, "band_gap_with_spin_orbit_eV": 0.0, "states_at_fermi_level_with_spin_orbit_per_eV_per_atom": 0.6, "dimensions_of_bonding": 3, "is_polar": false, "nearest_neighbours_Å": {"Co–Pt": 2.64, "Co–Ir": 2.67}, "neighbours": {"Co1": "8 Pt (4 at 2.65 and 4 at 2.66 Å) and 4 Co at 2.69 Å [cuboctahedron]", "Co2": "8 Pt (2 at 2.65, 2 at 2.70 and 4 at 2.72 Å), 2 Ir at 2.67 Å and 2 Co at 2.70 Å [cuboctahedron]", "Co3": "8 Pt (2 at 2.64, 4 at 2.66 and 2 at 2.70 Å) and 4 Co (2 at 2.69 and 2 at 2.70 Å) [cuboctahedron]", "Ir": "4 Co at 2.67 Å and 8 Pt (4 at 2.72 and 4 at 2.73 Å) [cuboctahedron]", "Pt1": "6 Co (2 at 2.64, 2 at 2.65 and 2 at 2.70 Å), 4 Pt at 2.70 Å and 2 Ir at 2.73 Å [cuboctahedron]", "Pt2": "7 Co at 2.65 to 2.72 Å, 4 Pt (2 at 2.67 and 2 at 2.70 Å) and 1 Ir at 2.72 Å [cuboctahedron]"}, "shortest_distances_of_other_pairs_Å": {"Ir–Ir": 3.82}, "lowest_mixture_of_other_formulas": [{"formula": "CoPt2", "space_group": "I4/mmm", "share_of_atoms": 0.65, "formation_energy_eV_per_atom": -0.152, "structure_is_from": "Alexandria"}, {"formula": "Co3Pt", "space_group": "P6_3/mmc", "share_of_atoms": 0.267, "formation_energy_eV_per_atom": -0.117, "structure_is_from": "the Materials Project"}, {"formula": "Ir", "share_of_atoms": 0.083}], "energy_above_that_mixture_meV_per_atom": 30}, "structure": {"cell": {"a": 3.822, "b": 7.585, "c": 11.335}, "sites": [["Co", "2a", 0, 0, 0], ["Co", "4i", 0, 0, 0.3353], ["Co", "4j", 0.5, 0, 0.1666], ["Ir", "2d", 0.5, 0, 0.5], ["Pt", "4h", 0, 0.2571, 0.5], ["Pt", "8l", 0, 0.2446, 0.168]], "relaxed_in": "r²SCAN", "before_relaxation": {"source": "a calculated one from the Alexandria database", "space_group": "Immm", "cell": {"a": 3.823, "b": 7.571, "c": 11.46}, "sites": [["Co", "2a", 0, 0, 0], ["Co", "4i", 0, 0, 0.3331], ["Co", "4j", 0.5, 0, 0.1676], ["Ir", "2d", 0.5, 0, 0.5], ["Pt", "4h", 0, 0.2577, 0.5], ["Pt", "8l", 0, 0.2457, 0.1681]]}}, "run_times": {"relaxation_and_ground_state": ["The learned potential PET-OMat, first guess at the structure, which DFT may not use (12 atoms): 9 s on 4 vCPUs (AMD EPYC).", "r²SCAN single point, 2 runs (12 atoms): 22 s (288 k-points, light settings) and 25 s (48 k-points, spin-polarised) on 4 vCPUs (Intel Xeon).", "r²SCAN single point, 29 runs (spin-polarised): from 9 s (12 atoms, 288 k-points, light settings) to 1.9 min (24 atoms, 144 k-points, light settings) on 16 vCPUs, summing to 22 min.", "r²SCAN relaxation, 4 runs (spin-polarised): from 20 s (12 atoms, 288 k-points, 6 steps) to 2.7 min (24 atoms, 144 k-points, 6 steps) on 16 vCPUs, summing to 5.3 min.", "r²SCAN single point with band energies (12 atoms, 648 k-points, bands at 192 k-points, spin-polarised): 33 s on 16 vCPUs (AMD EPYC).", "r²SCAN single point with density of states (12 atoms, 135 k-points, 1,080-point k-mesh for the density of states, spin-polarised): 37 s on 16 vCPUs (Intel Xeon).", "r²SCAN+SOC single point with density of states (12 atoms, 135 k-points, 1,080-point k-mesh for the density of states): 70 s on 16 vCPUs (AMD EPYC).", "Together these used 8.0 vCPU-hours."]}}